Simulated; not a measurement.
{"material": "amorphous SiO₂/largely crystalline HfO₂ with an oxide layer of 75% Sm and 25% P", "family": "dipole layers between amorphous silica and largely crystalline hafnia", "design": {"dopant": "Sm", "codopant": "P", "share": 25}, "added_cations_1e14_per_cm2": {"P": 1.81, "Sm": 5.44}, "method": "Learned potentials made this structure. NEP89 quenched the two films, and PET-MAD relaxed them, and then, with every mass set to 25 u, melted the middle of the stack at 5000 K, held it at 3200 K for 4.5 ps, cooled it to 1400 K in 9 ps and then to 100 K, and relaxed it. r²SCAN in our DFT code at 500 eV (PAW, Γ point, dipole correction) then relaxed it for up to 12 steps, towards 0.12 eV/Å. Atoms tagged 0 stayed where the potentials put them, and those tagged 2 moved as one body. The undoped stacks' and crystalline oxides' values were calculated beforehand in our DFT code, with the same PAW files. A threshold shift is the vacuum step of a blank, which is the same stack with a layer of HfO₂, less this stack's. The learned potential is poor for open 4f shells, so it melted Y in place of Sm, and only the DFT relaxation tells the two apart. There Sm is trivalent, with its 4f electrons held in the core, so their levels are left out of the gap. In trials with P alone, no chain of bonds joined the silica to the hafnia in 3 of 16 cells. The shift of such a cell is that of two separate faces with the oxide between them, and not of a bonded gate stack.", "check_against_measurements": "This method missed its check: for six elements, differences between mean shifts were 0.32 V off, where 0.25 was allowed and predicting no change gives 0.44. That supports a large change's direction, and not its size. The other quantities are unchecked. No measured shift was compared for P. No measured shift was compared for Sm.", "limits": "There is no silicon channel, gate metal or fixed charge, and the layer was put at the interface by hand. The potentials have no explicit long-range electrostatics. PET-MAD's energies favour large dipoles more than r²SCAN's do, so it probably exaggerates differences between layers. The slab's free faces can set its gap. The melt's height is fixed by an assumed volume for each oxide, which the added thickness mostly repeats.", "note": "This is one small glass. Its step scatters from glass to glass by 0.6 to 1.2 V, depending on the layer, so only the mean of many is a prediction. A state's shares are as our DFT code divides it among the atoms, and another division would give other shares.", "caution": "Some of these results are doubtful; see the notes after them.", "zero_of_the_shifts": "The blank only adds HfO₂ to HfO₂, which should shift nothing, yet its vacuum step lies 0.26 ± 0.05 V from that of the stack with no layer, for an unknown cause. So the zero of these shifts is unsure by about that much, and those from the blank were mostly more negative than the measured ones.", "threshold_shift_of_all_cells_V": {"mean": -0.531, "standard_error": 0.08, "cells": 126, "mean_from_the_stack_with_no_layer": -0.278}, "r2SCAN": {"vacuum_step_hafnia_less_silica_eV": -0.76, "slab_gap_eV": 4.456, "highest_filled_state_shares": {"O": 0.94, "Si": 0.0, "Hf": 0.06, "Sm": 0.0, "P": 0.0}, "lowest_empty_state_shares": {"O": 0.56, "Si": 0.03, "Hf": 0.23, "Sm": 0.17, "P": 0.01}, "threshold_shift_V": -1.017, "largest_force_left_eV_per_angstrom": 0.087, "dopants": {"P": {"effective_coordination_number": 3.96, "oxygen_bond_angstrom": 1.536, "share_of_its_oxygens_on_Si": 0.0, "share_of_its_oxygens_on_Hf": 0.88}, "Sm": {"effective_coordination_number": 5.36, "oxygen_bond_angstrom": 2.324, "share_of_its_oxygens_on_Si": 0.56, "share_of_its_oxygens_on_Hf": 0.48}}, "Si_O_Si_bridges": 41, "oxygens_on_one_Si": 14, "O_O_bonds": 0}, "structure_from_the_learned_potentials": {"cell_angstrom": [10.5, 10.5, 30.0], "elements": "O O Si O Si Si Si O O O O Si O O O O O O O Si O Si O Si O Si Si O O Si O Si O O O O O Si O O Si O Si Si O O Si O O O O Si Si O O O Si O Si O O O O O O O O Si O Si Si O O O O O Hf O O Hf Hf Hf O O Hf O O O O O Hf O O Hf Hf Hf Hf O O O O O Hf O Hf O O O Hf O O O O O O O Hf Hf Hf Hf Hf O Hf Hf O O O O O O Hf O O Hf O O O Hf O O Hf O O O O O O Sm Sm O Sm O Sm O O P P Sm O O O Sm O O O O", "tags": "1010111001001001011010101001001001000011101110100000010011100111011000101121211111112112222112121211112112212112222211111121211111112111122111111111111111111111111111", "positions_angstrom": [[3.463, 1.627, 10.143], [4.858, 1.587, 7.628], [5.049, 6.943, 9.451], [4.294, 5.002, 6.706], [10.071, 2.354, 11.693], [2.742, 2.362, 11.458], [3.206, 8.423, 18.714], [9.667, 4.363, 6.11], [8.791, 8.791, 8.254], [1.176, 2.169, 11.603], [9.619, 6.216, 7.774], [8.195, 3.984, 6.731], [4.363, 6.169, 10.665], [8.882, 0.385, 5.159], [7.023, 5.058, 6.375], [9.571, 2.778, 10.235], [2.601, 3.229, 5.894], [3.473, 1.644, 12.74], [6.845, 2.585, 10.28], [2.325, 1.642, 5.995], [1.006, 8.111, 12.578], [7.65, 1.052, 6.005], [2.992, 9.9, 14.219], [9.894, 7.629, 8.51], [4.625, 10.012, 11.338], [5.708, 5.776, 6.963], [1.197, 8.036, 6.234], [9.644, 3.546, 12.718], [0.794, 8.129, 7.832], [0.125, 5.529, 6.68], [6.006, 8.186, 9.85], [8.999, 10.402, 8.259], [2.305, 1.253, 7.598], [4.186, 5.702, 13.182], [0.942, 1.291, 5.252], [7.701, 0.554, 7.557], [5.988, 5.991, 8.55], [3.509, 1.893, 8.505], [8.982, 8.909, 12.01], [9.786, 6.174, 12.328], [3.398, 5.477, 11.772], [0.524, 9.231, 5.382], [5.905, 9.119, 11.156], [3.839, 0.732, 14.062], [1.858, 4.106, 16.167], [8.339, 3.732, 8.328], [0.548, 6.982, 11.544], [3.242, 3.494, 8.514], [4.696, 9.592, 7.071], [5.389, 7.23, 6.301], [7.774, 2.646, 5.952], [4.857, 0.524, 6.37], [4.173, 8.086, 6.978], [8.136, 4.798, 10.833], [3.883, 7.493, 8.472], [3.593, 0.827, 5.386], [8.119, 3.452, 9.884], [6.134, 8.102, 12.397], [8.787, 4.86, 12.317], [1.544, 5.079, 7.34], [6.196, 0.616, 5.471], [9.3, 1.023, 12.176], [3.322, 3.854, 11.495], [10.381, 7.351, 10.079], [0.556, 6.672, 5.613], [9.305, 0.156, 9.813], [4.384, 4.878, 16.274], [10.387, 0.167, 5.739], [2.803, 8.039, 6.118], [2.924, 4.26, 7.109], [8.746, 10.284, 11.289], [10.269, 0.291, 7.349], [5.001, 2.801, 21.574], [8.454, 1.07, 22.044], [6.047, 4.56, 23.017], [10.006, 1.945, 16.383], [1.772, 6.306, 23.994], [4.99, 6.32, 21.554], [0.828, 7.108, 16.279], [1.761, 6.028, 20.052], [0.237, 3.639, 17.354], [6.143, 10.372, 18.625], [1.864, 2.567, 18.242], [6.58, 7.79, 15.075], [9.457, 1.057, 23.772], [4.083, 1.648, 15.375], [0.632, 4.549, 20.939], [6.045, 1.059, 23.025], [8.243, 2.807, 24.119], [3.102, 8.058, 23.956], [6.935, 6.312, 22.399], [5.339, 1.793, 18.428], [8.5, 4.365, 18.251], [1.772, 9.803, 23.998], [4.031, 8.034, 22.156], [6.935, 2.808, 22.4], [7.135, 2.9, 18.313], [8.241, 6.302, 24.114], [6.488, 3.071, 16.292], [7.315, 8.608, 18.373], [7.325, 10.069, 20.361], [8.432, 8.207, 21.973], [9.459, 4.558, 23.759], [9.971, 9.692, 19.802], [1.583, 2.811, 20.239], [3.098, 1.055, 23.945], [0.02, 2.799, 23.056], [6.102, 2.674, 13.57], [6.935, 9.809, 22.402], [8.487, 4.519, 22.0], [2.518, 6.305, 22.107], [8.24, 9.803, 24.125], [0.02, 6.305, 23.058], [0.019, 9.803, 23.067], [6.044, 8.059, 23.026], [0.732, 4.552, 24.832], [4.027, 4.544, 22.089], [4.018, 1.082, 22.098], [7.777, 8.666, 16.472], [9.264, 4.883, 20.092], [2.674, 5.94, 16.427], [7.494, 2.785, 20.349], [9.457, 8.058, 23.768], [8.659, 8.086, 19.9], [3.1, 4.559, 23.944], [10.232, 6.814, 20.058], [2.819, 8.072, 20.313], [2.025, 9.477, 18.417], [0.499, 1.173, 20.898], [7.631, 5.297, 13.377], [6.436, 1.417, 15.172], [2.467, 9.747, 22.141], [0.732, 1.058, 24.841], [9.075, 1.094, 20.114], [7.664, 6.313, 20.413], [3.095, 4.473, 20.16], [7.977, 1.146, 18.326], [1.771, 2.804, 23.992], [0.731, 8.052, 24.839], [4.946, 9.789, 21.559], [1.536, 10.053, 20.313], [2.949, 1.026, 20.294], [10.085, 2.85, 19.368], [2.558, 2.813, 22.152], [1.856, 5.972, 11.486], [3.051, 7.38, 15.128], [9.302, 7.555, 15.088], [5.662, 1.514, 11.662], [5.739, 4.599, 14.479], [2.997, 6.887, 18.196], [4.664, 8.298, 14.025], [7.087, 10.323, 11.137], [3.683, 2.873, 17.126], [4.641, 9.078, 18.527], [8.345, 0.99, 14.786], [9.664, 0.699, 15.568], [9.867, 6.628, 16.26], [8.028, 7.504, 13.27], [9.765, 5.15, 16.009], [6.445, 10.287, 16.548], [9.332, 9.971, 16.463], [1.187, 8.71, 14.583], [9.039, 7.173, 17.435], [5.377, 0.137, 13.839], [0.891, 5.202, 18.405], [0.292, 0.266, 14.657]]}, "structure_after_r2SCAN": {"cell_angstrom": [10.5, 10.5, 30.0], "elements": "O O Si O Si Si Si O O O O Si O O O O O O O Si O Si O Si O Si Si O O Si O Si O O O O O Si O O Si O Si Si O O Si O O O O Si Si O O O Si O Si O O O O O O O O Si O Si Si O O O O O Hf O O Hf Hf Hf O O Hf O O O O O Hf O O Hf Hf Hf Hf O O O O O Hf O Hf O O O Hf O O O O O O O Hf Hf Hf Hf Hf O Hf Hf O O O O O O Hf O O Hf O O O Hf O O Hf O O O O O O Sm Sm O Sm O Sm O O P P Sm O O O Sm O O O O", "tags": "1010111001001001011010101001001001000011101110100000010011100111011000101121211111112112222112121211112112212112222211111121211111112111122111111111111111111111111111", "positions_angstrom": [[3.45, 1.648, 10.145], [4.858, 1.587, 7.628], [5.051, 6.95, 9.446], [4.294, 5.002, 6.706], [10.043, 2.408, 11.694], [2.694, 2.415, 11.431], [2.858, 8.911, 18.755], [9.667, 4.363, 6.11], [8.791, 8.791, 8.254], [1.137, 2.178, 11.572], [9.619, 6.216, 7.774], [8.195, 3.984, 6.731], [4.361, 6.173, 10.65], [8.882, 0.385, 5.159], [7.023, 5.058, 6.375], [9.58, 2.83, 10.226], [2.601, 3.229, 5.894], [3.384, 1.725, 12.731], [6.862, 2.664, 10.29], [2.325, 1.642, 5.995], [1.064, 8.163, 12.53], [7.65, 1.052, 6.005], [2.843, 10.111, 14.281], [9.894, 7.629, 8.51], [4.564, 9.977, 11.445], [5.708, 5.776, 6.963], [1.197, 8.036, 6.234], [9.656, 3.613, 12.715], [0.794, 8.129, 7.832], [0.125, 5.529, 6.68], [5.966, 8.235, 9.814], [8.999, 10.402, 8.259], [2.305, 1.253, 7.598], [4.008, 5.88, 13.165], [0.942, 1.291, 5.252], [7.701, 0.554, 7.557], [5.988, 5.991, 8.55], [3.509, 1.893, 8.505], [9.043, 9.0, 12.038], [9.803, 6.237, 12.358], [3.329, 5.535, 11.731], [0.524, 9.231, 5.382], [5.862, 9.134, 11.145], [3.724, 0.914, 14.112], [1.501, 4.457, 16.204], [8.339, 3.732, 8.328], [0.537, 7.037, 11.53], [3.242, 3.494, 8.514], [4.696, 9.592, 7.071], [5.389, 7.23, 6.301], [7.774, 2.646, 5.952], [4.857, 0.524, 6.37], [4.173, 8.086, 6.978], [8.182, 4.872, 10.824], [3.883, 7.493, 8.472], [3.593, 0.827, 5.386], [8.136, 3.517, 9.891], [6.074, 8.076, 12.343], [8.795, 4.929, 12.329], [1.544, 5.079, 7.34], [6.196, 0.616, 5.471], [9.216, 1.107, 12.166], [3.285, 3.906, 11.478], [10.336, 7.382, 10.078], [0.556, 6.672, 5.613], [9.272, 0.189, 9.81], [4.087, 5.136, 16.461], [10.387, 0.167, 5.739], [2.803, 8.039, 6.118], [2.924, 4.26, 7.109], [8.713, 10.34, 11.289], [10.269, 0.291, 7.349], [4.596, 3.354, 21.621], [8.035, 1.613, 22.095], [5.629, 5.11, 23.072], [9.734, 2.324, 16.431], [1.354, 6.857, 24.048], [4.58, 6.872, 21.603], [0.592, 7.48, 16.425], [1.355, 6.553, 20.097], [-0.127, 4.059, 17.407], [5.857, 10.78, 18.655], [1.407, 2.96, 18.335], [6.371, 7.984, 15.115], [9.039, 1.608, 23.826], [3.907, 1.891, 15.379], [0.198, 5.088, 20.981], [5.627, 1.61, 23.079], [7.825, 3.358, 24.173], [2.684, 8.608, 24.01], [6.517, 6.863, 22.453], [5.038, 2.175, 18.475], [8.118, 4.852, 18.278], [1.354, 10.354, 24.052], [3.619, 8.585, 22.217], [6.518, 3.359, 22.454], [6.78, 3.352, 18.375], [7.823, 6.852, 24.169], [6.294, 3.385, 16.308], [7.024, 9.028, 18.419], [6.968, 10.551, 20.413], [8.024, 8.733, 22.038], [9.041, 5.109, 23.814], [9.632, 10.191, 19.889], [1.174, 3.352, 20.315], [2.68, 1.606, 24.0], [-0.397, 3.35, 23.11], [5.916, 2.927, 13.613], [6.518, 10.36, 22.457], [8.055, 5.053, 22.07], [2.104, 6.856, 22.155], [7.823, 10.354, 24.179], [-0.398, 6.856, 23.113], [-0.399, 10.354, 23.122], [5.627, 8.61, 23.08], [0.314, 5.103, 24.886], [3.614, 5.094, 22.151], [3.614, 1.635, 22.159], [7.489, 9.011, 16.51], [8.816, 5.358, 20.154], [2.39, 6.232, 16.581], [7.109, 3.342, 20.4], [9.04, 8.608, 23.822], [8.313, 8.588, 19.982], [2.682, 5.11, 23.998], [9.848, 7.29, 20.062], [2.42, 8.621, 20.352], [1.709, 9.993, 18.421], [0.132, 1.686, 20.972], [7.628, 5.343, 13.375], [6.25, 1.718, 15.221], [2.062, 10.29, 22.188], [0.314, 1.608, 24.895], [8.731, 1.586, 20.192], [7.27, 6.84, 20.477], [2.681, 4.992, 20.237], [7.665, 1.626, 18.393], [1.353, 3.355, 24.046], [0.313, 8.603, 24.894], [4.546, 10.339, 21.613], [1.206, 10.591, 20.325], [2.585, 1.584, 20.336], [9.674, 3.366, 19.456], [2.152, 3.354, 22.216], [1.804, 5.995, 11.372], [2.8, 7.526, 15.164], [9.13, 7.999, 15.191], [5.626, 1.614, 11.723], [5.604, 4.895, 14.619], [2.682, 7.368, 18.272], [4.417, 8.411, 13.889], [7.051, 10.322, 11.146], [3.288, 3.089, 17.184], [4.31, 9.547, 18.597], [8.156, 1.324, 14.788], [9.437, 1.048, 15.642], [9.628, 7.042, 16.37], [7.967, 7.586, 13.315], [9.466, 5.585, 16.045], [6.193, 10.628, 16.583], [9.03, 10.356, 16.548], [0.946, 8.958, 14.573], [8.756, 7.571, 17.509], [5.267, 0.343, 13.902], [0.636, 5.624, 18.412], [0.102, 0.606, 14.782]]}, "notes_on_the_results": {"known_limit": "Where our DFT code holds a lanthanide's 4f shell in the core, it uses pslibrary's PAW files with an added f projector. That projector was set by agreement with VASP, so a repeat in VASP isn't wholly independent. "}, "run_times": ["melt and quench of 2 cells with the learned potential PET-MAD, 64 runs (166 atoms): 2,978 to 6,451 s each on 4 vCPUs (AMD EPYC, Intel Xeon).", "r²SCAN relaxation in our DFT code, 128 runs (166 atoms): 169 to 1,270 s each on 16 vCPUs (AMD EPYC, Intel Xeon).", "HSE06 single point in our DFT code, 3 runs (166 atoms): 434 to 578 s each on 16 vCPUs (AMD EPYC)."]}